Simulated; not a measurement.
{"formula": "Ba2ZnMoO6", "space_group": "Fm-3m", "property": "Bader charges", "method": {"name": "r²SCAN, with Bader's analysis of the density", "program": "our DFT code", "known_error": "In our tests on over 100 crystals, our DFT code's and VASP's mean charges of an element differed by 0.01 e in the median, and by about 0.3 e at most, in perchlorates, where our DFT code's match a calculation with all the electrons."}, "notes": ["A Bader charge is not an oxidation state: in a salt it's usually smaller, and in an alloy it also counts how the atoms share the space.", "Our own script averages the atoms' charges, and gives any maximum of the density on a bond between two like atoms of a non-metal or metalloid to those atoms.", "The remaining notes are on the crystal's structure and ground state.", "The gap in r²SCAN is typically 20 to 30% too narrow, by our tests."], "structure": {"cell": {"a": 8.111}, "sites": [["Ba", "8c", 0.25, 0.25, 0.25], ["Zn", "4a", 0, 0, 0], ["Mo", "4b", 0.5, 0.5, 0.5], ["O", "24e", 0.2626, 0, 0]], "relaxed_in": "r²SCAN", "starting_structure": "a calculated one from the Materials Cloud three-dimensional crystals database, as copied in the data set Massive Atomic Diversity"}, "values": {"mean_charges_e": {"Ba": 1.61, "Zn": 1.39, "Mo": 2.82, "O": -1.24}, "mean_basin_volumes_Å3": {"Ba": 21.1, "Zn": 8.8, "Mo": 8.3, "O": 12.4}}, "ground_state": {"method": "r²SCAN", "program": "our DFT code", "energy_above_hull_meV_per_atom": 0, "magnetic_order": "none"}, "run_times": {"this_property": ["Our DFT code, r²SCAN single point with Bader charges (10 atoms, 7×7×7 k-mesh): 9 s on 4 vCPUs (AMD EPYC)."]}}